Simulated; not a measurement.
{"formula": "Fe(CF3SO3)2·6H2O", "space_group": "P-1", "property": "magnetic ground state among collinear orders", "method": {"name": "r²SCAN+U+rVV10 (U = 2.5 eV on Fe)", "program": "dft", "known_error": "On oxides and halides with a U in our tests, it told rightly whether a magnet has a net moment or is an antiferromagnet in 158 of 184, missed measured ordered moments by 0.3 μB on average, and gave an order to 10 of 11 that really have none. Its competing phases and elements may have used any of our builds. Put on one zero, their energies agreed within 0.13 meV per atom in nine of ten, but about one magnetic run in fifty ended in another state."}, "notes": ["The moments are spins alone, and a site's is that within a sphere whose radius is about 0.4 of its atom's shortest bond.", "In our tests on oxides, the gap in r²SCAN with a U missed measured ones by 0.5 eV on average, and was about as often too wide as too narrow.", "With a U, an order of the d orbitals can distort a crystal far more than it really does."], "caution": "Some of these results are doubtful; see the notes after them.", "structure": {"cell": {"a": 6.47, "b": 6.602, "c": 9.273, "alpha": 74.31, "beta": 69.9, "gamma": 88.3}, "sites": [["Fe", "1a", 0, 0, 0], ["H", "2i", 0.0935, 0.4171, 0.8253], ["H", "2i", 0.1215, 0.814, 0.7714], ["H", "2i", 0.1343, 0.1776, 0.1803], ["H", "2i", 0.1368, 0.6543, 0.1739], ["H", "2i", 0.437, 0.9137, 0.8962], ["H", "2i", 0.4423, 0.1603, 0.8452], ["C", "2i", 0.2729, 0.237, 0.4565], ["S", "2i", 0.4468, 0.3991, 0.2564], ["O", "2i", 0.0006, 0.9035, 0.8007], ["O", "2i", 0.0361, 0.6801, 0.1144], ["O", "2i", 0.3287, 0.6187, 0.7438], ["O", "2i", 0.3458, 0.0328, 0.9058], ["O", "2i", 0.3685, 0.6096, 0.2485], ["O", "2i", 0.3972, 0.2992, 0.1484], ["F", "2i", 0.0613, 0.2695, 0.4779], ["F", "2i", 0.3039, 0.0341, 0.4658], ["F", "2i", 0.3254, 0.2878, 0.5694]], "relaxed_in": "r²SCAN+U+rVV10 (U = 2.5 eV on Fe)", "starting_structure": "a measured one from the Crystallography Open Database"}, "values": {"magnetic_order": "ferromagnetic", "kind_of_order_is_decided_in_this_method": false, "net_moment_μB_per_formula_unit": 4.0, "magnetisation_T": 0.13, "site_moments_μB": {"Fe": 3.51}}, "ground_state": {"method": "r²SCAN+U+rVV10", "program": "dft", "energy_above_hull_meV_per_atom": 122}, "notes_on_the_results": {"notes": ["By their coarse meshes of k-points, the list's energies can be several meV off.", "The runs in the list of orders had another structure, spin state or filling of the orbitals than the ground state, so their energies don't measure the coupling of its spins.", "The lowest orders that were compared lie within 1 meV per magnetic atom of each other, so in this method the crystal would order only below about 10 K, if at all, unless other pairs of spins couple more strongly.", "Its volume ends 13% smaller than in the measured structure from which it began. The calculation leaves out thermal and zero-point expansion.", "The crystal's relaxation began in space group C2/m with 35 atoms in the primitive cell, and didn't keep that symmetry.", "The magnetic order is undecided, since the lowest states are too close to rank with confidence. One of them has opposed spins and no net moment, and the values are for another.", "No state is clearly lower than this one, of those found from 16 collinear starts. The list's distances and energies, per Fe, are from rougher runs with fewer k-points, on one structure from earlier in the search, far from the final one. With the two compared states relaxed and with the full k-points, the best other state lies 0.1 meV per Fe lower. That is so slight that parallel spins are shown by convention. That state (spins opposed in none of the pairs at 6.47 Å, all at 6.60 Å and half at 9.55 Å) ends in a cell of another shape, which differs from this one by a strain of up to 11%, so the difference isn't a coupling of the spins alone. The list leaves out further states, from 0.0 up.", "Parallel spins gain 217 meV per Fe by a distortion that changes the crystal's symmetry, to which an opposed order led, and the comparison allows for that.", "The electrons with a U may settle in several states, and this is the lowest that a search found in this cell. The orbitals with a U have less symmetry than the starting structure, and the atoms were free to follow."]}}